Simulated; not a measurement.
{"formula": "Ni2RhGa3", "space_group": "P4/mmm", "property": "Bader charges", "method": {"name": "r²SCAN, with Bader's analysis of the density", "program": "our DFT code", "known_error": "In our tests on over 100 crystals, our DFT code's and VASP's mean charges of an element differed by 0.01 e in the median, and by about 0.3 e at most, in perchlorates, where our DFT code's match a calculation with all the electrons."}, "notes": ["Sites are numbered by element in the order of the structure's list, and are given only where an element's atoms differ by 0.05 e or more.", "A Bader charge is not an oxidation state: in a salt it's usually smaller, and in an alloy it also counts how the atoms share the space.", "Our own script averages the atoms' charges, and gives any maximum of the density on a bond between two like atoms of a non-metal or metalloid to those atoms.", "Electrons between the atoms, as in an electride, count as an atom's unless the density has a maximum there."], "values": {"mean_charges_e": {"Ni": -0.34, "Rh": -0.68, "Ga": 0.45}, "charges_of_unlike_sites_e": {"Ga1": 0.33, "Ga2": 0.51}, "mean_basin_volumes_Å3": {"Ni": 12.1, "Rh": 16.1, "Ga": 11.5}}, "structure": {"cell": {"a": 2.921, "c": 8.774}, "sites": [["Ni", "2g", 0, 0, 0.3378], ["Rh", "1a", 0, 0, 0], ["Ga", "1d", 0.5, 0.5, 0.5], ["Ga", "2h", 0.5, 0.5, 0.1791]], "relaxed_in": "r²SCAN", "starting_structure": "a calculated one from the Alexandria database"}, "ground_state": {"method": "r²SCAN", "program": "our DFT code", "energy_above_hull_meV_per_atom": 41, "magnetic_order": "none"}, "run_times": {"this_property": ["Our DFT code, r²SCAN single point with Bader charges (6 atoms, 1,152 k-points): 21 s on 4 vCPUs (AMD EPYC)."]}}